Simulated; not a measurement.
{"formula": "LaRh6SiSb3", "space_group": "P-6m2", "property": "plasma frequency and Fermi velocity", "method": {"name": "r²SCAN", "program": "The DFT code and BoltzTraP2 26.3.1", "known_error": "In our tests on 28 metals, its plasma frequencies missed the measured ones by 13% in the median and were mostly too high, most of all in the magnets Fe and FeSn, at 1.7 and 2.6 times the measured."}, "notes": ["BoltzTraP2 interpolated the bands from 612 irreducible k-points. The sums over the Fermi surface are at 300 K, without spin–orbit coupling. The plasma frequency is Drude's, unscreened. All electrons are taken to have one mean free path λ, which isn't calculated. Correlations that make electrons heavier are left out."], "values": {"plasma_frequency_eV": 3.3, "rms_fermi_velocity_1e5_m_per_s": 3.56, "resistivity_times_mean_free_path_1e-16_ohm_m2": 17.8, "lowest_plasma_frequency_eV": 3.2, "highest_plasma_frequency_eV": 3.35, "resistivity_times_mean_free_path_along_best_axis_1e-16_ohm_m2": 17.3, "resistivity_times_mean_free_path_along_worst_axis_1e-16_ohm_m2": 18.9}, "structure": {"cell": {"a": 7.443, "c": 4}, "sites": [["La", "1a", 0, 0, 0], ["Rh", "3j", 0.5241, 0.4759, 0], ["Rh", "3k", 0.2095, 0.7905, 0.5], ["Si", "1c", "1/3", "2/3", 0], ["Sb", "3k", 0.807, 0.193, 0.5]], "relaxed_in": "r²SCAN", "starting_structure": "a calculated one from the Open Quantum Materials Database"}, "ground_state": {"method": "r²SCAN", "program": "dft", "energy_above_hull_meV_per_atom": 7, "magnetic_order": "none"}, "notes_on_the_results": {"notes": ["The plasma frequency is 3.35 eV in the ab plane and 3.20 along c, with a root mean square of 3.30. On their own k-mesh, these sums have 0.57 states per eV and atom at the Fermi level.", "The resistivity times λ is 17.3 × 10⁻¹⁶ Ω m² in the ab plane and 18.9 along c, with a harmonic mean of 17.8."]}, "run_times": {"this_property": ["r²SCAN single point with band energies (11 atoms, 270 k-points, bands at 56 k-points): 32 s on 4 vCPUs (AMD EPYC).", "r²SCAN single point with band energies, 6 runs (11 atoms, 270 k-points): from 13 s (bands at 108 k-points) to 36 s (bands at 320 k-points) on 16 vCPUs (AMD EPYC), summing to 2.8 min.", "BoltzTraP2, band interpolation and Boltzmann transport, 4 runs (11 atoms, 4 bands): from 2 s (108 irreducible k-points) to 5 s (612 irreducible k-points) on 4 vCPUs (AMD EPYC), summing to 13 s.", "Together these used 48 vCPU-minutes."]}}